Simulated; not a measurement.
{"formula": "CuHg2GaS4", "space_group": "I-4", "property": "point defect", "of": {"defect": "Hg on Cu's site"}, "method": {"name": "HSE06 supercell at one k-point, with the atoms held where r²SCAN left them after a search in PBEsol, and corrected for its size", "program": "VASP 6.6.1, with our DFT code for the band gap and the permittivities, and pydefect 0.10.1 for the correction", "known_error": "This sort of defect wasn't checked systematically, but donors' levels deeper than 0.1 eV were 0.3 eV from measured ones on average, and anion vacancies' 0.5 eV."}, "notes": ["A shallow level's depth isn't the hybrid's own, since the model takes its mass and permittivity from the study in r²SCAN.", "The remaining notes are on the crystal's structure and ground state.", "r²SCAN puts Cu's and Ag's filled d levels too high, so such a compound's gap is typically 0.6 to 1.1 eV too narrow, and can close."], "caution": "Some of these results are doubtful; see the notes after them.", "structure": {"cell": {"a": 5.661, "c": 10.972}, "sites": [["Cu", "2a", 0, 0, 0], ["Hg", "2b", 0, 0, 0.5], ["Hg", "2c", 0, 0.5, 0.25], ["Ga", "2d", 0, 0.5, 0.75], ["S", "8g", 0.2075, 0.2506, 0.8758]], "relaxed_in": "r²SCAN", "starting_structure": "a calculated one from the Alexandria database"}, "values": {"host_band_gap_eV": 0.98, "stable_charges": [1, 0], "transition_levels": [{"charges": "+1/0", "above_valence_band_eV": 0.98, "below_conduction_band_eV": 0.0, "kind": "shallow donor"}]}, "ground_state": {"method": "r²SCAN", "program": "our DFT code", "energy_above_hull_meV_per_atom": 17, "magnetic_order": "none"}, "notes_on_the_results": {"notes": ["Charges from +1 to −1 were calculated, in a supercell of 48 atoms whose images lie 10.5 Å apart. There, at one mean-value k-point, away from Γ, VASP relaxed seven defect structures with PBEsol, and then, with r²SCAN, the best at each charge that the defect held. A relaxation stops, often at its first step in the second functional, once it is predicted to gain under 4 meV more in the first or 8 meV in the second, and that gain is counted. One that runs out of steps may have up to 50 meV left. The size correction (after Kumagai and Oba) uses a static permittivity of 16 to 21 by axis, from our DFT code's perturbation theory with r²SCAN. That functional gives this crystal a direct gap of only 0.18 eV, so the permittivity is a rough one, from a coarse k-mesh that avoids the points of high symmetry.", "VASP then ran HSE06 on two of the defect's structures and on the perfect cell, with the atoms held. Those are the states that were stable in r²SCAN or might become so, and the hybrid hasn't tested any other charge. The valence-band top is the perfect cell's highest level, moved by r²SCAN's step from its k-point to the true top, and the gap of 1.0 eV is HSE06's by our DFT code. These values leave out spin–orbit coupling, which narrows the ground state's gap by 0.04 eV.", "As the Fermi level rises through the gap, the defect's charge goes from +1 to 0. (+1/0) is shallow: no deeper state of its electron was found, and a hydrogen-like model with a calculated band mass of 0.088 free-electron masses binds it by under 0.01 eV. No negative state was found to be stable in the gap.", "Counting from the valence-band top, the study from r²SCAN's energies, in the same gap, has (+1/0) shallow, under 0.01 eV from the conduction-band bottom by a hydrogen-like model.", "At a charge of +1, it has 4 S at 2.53 Å, where Cu had 4 S at 2.29 Å.", "In HSE06 some of the charge is in a band at a charge of 0, so that state is left out.", "At a charge of −1 the extra electrons spread widely from each of the search's usual starting structures that settled in PBEsol, whose conduction band lies too low. So three distorted starting structures were relaxed again at a k-point where that band lies 0.60 eV higher. The lowest structure that kept those electrons localised gave no such state back at the usual k-point, with its atoms held. A DX centre isn't ruled out.", "These further numbers aren't settled. A state at a charge of 0 isn't counted, since some of the charge is in a band. If it is counted, then by HSE06's own states, at +1 and 0, (+1/0) lies 0.87 eV inside the conduction band. The energy of so spread an electron depends on the cell. At its one k-point, the perfect crystal's lowest empty level lies 1.14 eV above the conduction-band bottom, and the electron gains up to 0.12 eV by exchange with itself.", "With so narrow a gap in r²SCAN the bands are far from parabolic, so the band mass is rough, and so is a shallow level's depth. Only the nearest neighbours are listed, so longer bonds may be left out."]}, "run_times": {"this_property": ["Our DFT code, r²SCAN single point (8 atoms, 4×4×4 k-mesh): 7 s on 4 vCPUs (AMD EPYC).", "Our DFT code, HSE06 single point, 2 runs (8 atoms, 5×5×5 k-mesh): 52 to 75 s each on 16 vCPUs (AMD EPYC).", "Our DFT code, HSE06 single point with band energies (8 atoms, 5×5×5 k-mesh, bands at 3 k-points): 89 s on 16 vCPUs (AMD EPYC).", "Our DFT code, r²SCAN single point with band energies (8 atoms, 5×5×5 k-mesh, bands at 4 k-points): 8 s on 4 vCPUs (AMD EPYC).", "Our DFT code, r²SCAN DFPT permittivity and Born charges with their ground state (8 atoms, 4×4×4 k-mesh): 1.9 min on 16 vCPUs (AMD EPYC).", "Our DFT code, r²SCAN DFPT Γ-point phonons with their ground state (8 atoms, 4×4×4 k-mesh): 7.2 min on 16 vCPUs (AMD EPYC).", "pydefect, finite-size charge corrections, 8 runs: 2 to 3 s each on 4 vCPUs (Intel Xeon), summing to 17 s.", "Its runs, timed or not, include those on the perfect crystal, and the semilocal search for the defect's structures."]}}